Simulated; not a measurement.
{"film": "amorphous HfSiO₄", "guest": "Nb", "charge": "+3", "method": "Plane-wave PAW DFT in our DFT code, at Γ, in fixed periodic cells with one added atom of the guest. Many starts were proposed by a learned potential, and r²SCAN found every structure here, with a cutoff of 330 eV, coarse grids and a held total spin. Energies are single points at those structures, with a free spin and the program's search for lower electronic states, in r²SCAN, r²SCAN+rVV10 and PBEsol at 570 eV, and in HSE06 and DD-PBE0 at 510 eV. (The cutoffs are smooth, and the program's warnings quote their upper ends, 10% higher.) Another method may prefer another site, spin or path than r²SCAN's. DD-PBE0 is PBE0 with 1/ε∞ of exact exchange, here 0.33. A full shell with a wide gap was tested for a magnetic state only in r²SCAN. There is no spin–orbit coupling, and no thermal or zero-point term. A cell's highest filled and lowest empty Kohn–Sham levels are given where they lie at the guest, shifted for its images, which can put them outside the gap.", "cells": "The film is modelled by 6 periodic cells, with no surface, which were chosen from 8 for a low energy, a wide gap and few dangling bonds. First the learned potential PET-MAD-S 1.6 quenched them from the melt at a median rate of about 70 K/ps, with springs to keep hot anions from pairing. r²SCAN, in an earlier build of our DFT code, then aged each by keeping whichever of over 100 local disturbances lowered it, and r²SCAN+rVV10 relaxed it to zero stress. This record uses 3 of them.", "check_against_measurements": "This film and charge haven't been checked. In the method's main check, which it missed, singly charged ions' barriers in SiO₂ and As₂Se₃ were about a quarter too low. Six looser comparisons were from 56% too low to 31% too high, and four disputed or doubtful measurements were missed by factors of 2 to 9.", "known_errors": "Cells' barriers scatter by a median 21% of their mean. A missed chain leaves a barrier too high, and a missed site too low. Searched twice as hard from another seed, 11 barriers under 2.8 eV moved by a mean of 7% (37% at worst). Higher ones are usually too high: 11 moved by a mean of 12% (39% at worst), mostly downwards. The RPA, at r²SCAN's structures, differed from 113 full shells' barriers by a mean of 4%, and VASP's r²SCAN from 14 barriers by 1%. In cells four times as large, 9 barriers at charge +1 moved by a mean of 1.4%, and 3 other saddles weren't found again. Real films have rarer and deeper traps, and other defects, than a few small cells do.", "film_alone": {"atoms_in_a_cell": {"Hf": 18, "O": 72, "Si": 18}, "density_g_per_cm3": 5.52, "r²SCAN_permittivity_at_Γ_as_a_median_of_three_cells": {"static": 8.7, "optical": 3.03}, "gap_at_Γ_eV": {"r²SCAN": 4.81, "r²SCAN+rVV10": 4.77, "PBEsol": 4.25, "HSE06": 5.96, "DD-PBE0": 7.52}}, "definitions": "A cell's barrier is the highest top on the lowest chain of hops found that takes the guest from its lowest site to a site at least 10 Å away, and counts from the lowest site. The search, in r²SCAN, pulled the guest from the low sites in many directions, ran elastic bands between some of them, converged the saddles that mattered, and relaxed to both sides of each. The other methods were run only at the first site and r²SCAN's one or two highest tops, so they can miss their own highest. It's that atom's own barrier, with no field and no other defect. The charge is the whole cell's, and the barrier has no correction for its images. The film's strain energy is that of its atoms as they stand, with the guest taken away, over the untouched film. Its lasting change compares the last site with the first, each emptied and relaxed. Two of the film's atoms count as bonded up to 0.33 Å over their covalent radii's sum, unless both are Si, Ge, B or P and they share two or more N, O or C neighbours. A bond is listed as broken or made only if their distance also changes by over 0.5 Å, and a metal's contacts with metals, Si or Ge aren't listed.", "this_charge's_mean_energy_over_the_stablest_at_mid-gap_eV": {"r²SCAN": 0.0, "HSE06": 0.0}, "mean_barrier_eV": {"r²SCAN": 3.02, "r²SCAN+rVV10": 3.01, "PBEsol": 3.01, "HSE06": 3.06, "DD-PBE0": 3.11}, "methods_spread_percent_of_r²SCAN's": 3, "methods_agree_on_the_cells'_order": false, "rates": {"about": "log₁₀ of the rate a second of such a move, from each method's mean barrier, with an assumed prefactor of 10¹³ a second, no field, and the film and the charge unchanged. An error of 0.2 eV is 1.5 powers of ten at 400 °C.", "100 °C": {"r²SCAN": -27.8, "r²SCAN+rVV10": -27.7, "PBEsol": -27.7, "HSE06": -28.3, "DD-PBE0": -29.0, "r²SCAN's_slowest_and_fastest_cells": [-29.7, -24.8]}, "400 °C": {"r²SCAN": -9.6, "r²SCAN+rVV10": -9.5, "PBEsol": -9.5, "HSE06": -9.9, "DD-PBE0": -10.3, "r²SCAN's_slowest_and_fastest_cells": [-10.6, -8.0]}}, "by_cell": {"cell 1": {"search": "9 paths that a learned potential proposed, 318 pulls (10 of them drawing together atoms of the film that had lost a bond) and 9 bands met 185 sites and 39 converged saddles, in 13,852 force calls, of which the last 8,127 gained little or nothing.", "barrier_eV": {"r²SCAN": 3.16, "r²SCAN+rVV10": 3.17, "PBEsol": 3.3, "HSE06": 2.96, "DD-PBE0": 2.85, "r²SCAN in VASP 6.6.1": 3.18}, "r²SCAN": {"lowest_site": {"film's_bonds_changed": {"broken": {"Hf–O": 5, "Si–O": 2}, "made": {"Hf–O": 4}}, "neighbours_Å": "O 1.89, O 1.89, O 2.10, O 2.12, Si 2.62", "guest's_Bader_charge_e": 2.36, "cell's_moment_μB": 0, "highest_filled_level": {"over_the_film's_valence_edge_eV": -0.64, "share_on_the_guest": 0.36}, "lowest_empty_level": {"over_the_film's_valence_edge_eV": 2.02, "share_on_the_guest": 0.67}, "film's_strain_energy_eV": 10.23, "atoms_within_3.6_Å_of_the_guest_xyz": "O -1.08 0.82 1.32; O 0.35 1.71 -0.74; O 0.08 -2.02 0.58; O 1.63 -0.90 -1.02; Si 1.66 0.08 2.03; O -2.67 -1.03 -0.59; O -0.22 -0.50 -3.21; O 2.70 -1.15 1.56; Si -1.38 2.33 1.96; Si 0.08 3.35 -0.48; Si 2.86 -0.26 -1.94; Hf 2.28 -2.65 0.07; O 0.86 -0.31 3.38; Si -0.97 -3.11 1.31; O -0.67 3.36 0.94; O -2.45 0.69 -2.51"}, "highest_top": {"distance_from_the_lowest_site_Å": 9.3, "film's_bonds_changed_since_then": {"broken": {"Hf–O": 4}, "made": {"Hf–O": 4, "Si–O": 2}}, "neighbours_Å": "O 1.89, O 1.93, O 1.98, O 2.83", "guest's_Bader_charge_e": 2.03, "cell's_moment_μB": 2.0, "guest's_Hirshfeld_moment_μB": 1.53, "highest_filled_level": {"over_the_film's_valence_edge_eV": 0.99, "share_on_the_guest": 0.7}, "lowest_empty_level": {"over_the_film's_valence_edge_eV": 2.12, "share_on_the_guest": 0.7}, "film's_strain_energy_eV": 5.96, "atoms_within_3.6_Å_of_the_guest_xyz": "O -0.06 1.65 0.92; O -1.91 -0.15 0.22; O 0.20 -1.68 1.03; Hf -1.48 -0.63 2.31; O -0.80 -2.48 -1.08; Si 1.18 2.74 0.71; Si -3.04 0.59 -0.75; O 2.46 1.77 1.00; Si -0.88 -3.05 0.56; O 0.32 -0.40 3.38; O 0.86 3.23 -0.77; O 0.28 1.11 -3.25; O -2.62 0.30 -2.27; O -2.22 -2.41 1.22; O -2.82 2.11 -0.25"}, "hops": [{"top_eV": 2.07, "neighbours_at_the_top_Å": "O 1.93, O 2.04, O 2.17, O 2.21, O 2.21, O 2.36, Si 2.42", "next_site_eV": 0.82, "neighbours_there_Å": "O 1.98, O 2.00, O 2.04, O 2.17, O 2.24, O 2.52", "guest_moves_Å": 3.7, "film's_largest_move_Å": 1.5, "lesser_sites_passed": 4}, {"top_eV": 2.47, "top_is": "the highest point of a pull or a band, as no saddle converged", "neighbours_at_the_top_Å": "O 2.08, O 2.08, O 2.10, O 2.21, O 2.27, O 2.50", "next_site_eV": 1.03, "neighbours_there_Å": "O 1.81, O 2.00, O 2.13, O 2.21, O 2.25", "guest_moves_Å": 4.5, "film's_largest_move_Å": 1.1, "lesser_sites_passed": 6}, {"top_eV": 3.15, "neighbours_at_the_top_Å": "O 1.76, O 2.03, O 2.19, O 2.26, O 2.70, O 2.71, Hf 2.78", "next_site_eV": 1.76, "neighbours_there_Å": "O 1.93, O 2.14, O 2.15, O 2.22, O 2.22, O 2.45, O 2.54", "guest_moves_Å": 4.2, "film's_largest_move_Å": 1.7, "lesser_sites_passed": 5}, {"top_eV": 2.29, "top_is": "the highest point of a pull or a band, as no saddle converged", "neighbours_at_the_top_Å": "O 1.90, O 2.02, O 2.07, O 2.11, O 2.13, O 2.89", "next_site_eV": 1.54, "neighbours_there_Å": "O 1.93, O 2.05, O 2.08, O 2.10, O 2.10", "guest_moves_Å": 0.5, "film's_largest_move_Å": 1.0}, {"top_eV": 2.79, "top_is": "the highest point of a pull or a band, as no saddle converged", "neighbours_at_the_top_Å": "O 1.96, O 2.08, O 2.08, O 2.17, O 2.17, O 2.50", "next_site_eV": 1.53, "neighbours_there_Å": "O 2.09, O 2.12, O 2.17, O 2.19, O 2.20, O 2.37, O 2.42", "guest_moves_Å": 0.6, "film's_largest_move_Å": 1.0}, {"top_eV": 3.16, "neighbours_at_the_top_Å": "O 1.89, O 1.93, O 1.98, O 2.83", "next_site_eV": 3.01, "neighbours_there_Å": "O 1.96, O 1.97, O 2.23, O 2.25, O 2.28, O 2.41, Hf 2.70", "guest_moves_Å": 2.9, "film's_largest_move_Å": 0.7, "lesser_sites_passed": 2}], "film's_bonds_changed_at_the_end": {"broken": {"Hf–O": 4}, "made": {"Hf–O": 4, "Si–O": 2}}, "lasting_change_in_the_film_eV": 0.0}}, "cell 2": {"search": "6 paths that a learned potential proposed, 339 pulls and 10 bands met 158 sites and 32 converged saddles, in 11,588 force calls, of which the last 5,122 gained little or nothing.", "barrier_eV": {"r²SCAN": 2.8, "r²SCAN+rVV10": 2.77, "PBEsol": 2.63, "HSE06": 3.01, "DD-PBE0": 3.15}, "r²SCAN": {"lowest_site": {"film's_bonds_changed": {"broken": {"Hf–O": 6}, "made": {"Hf–O": 3}}, "neighbours_Å": "O 2.08, O 2.12, O 2.19, O 2.22, O 2.51, O 2.55", "guest's_Bader_charge_e": 2.1, "cell's_moment_μB": 2.0, "guest's_Hirshfeld_moment_μB": 1.65, "highest_filled_level": {"over_the_film's_valence_edge_eV": 1.31, "share_on_the_guest": 0.72}, "lowest_empty_level": {"over_the_film's_valence_edge_eV": 2.78, "share_on_the_guest": 0.73}, "film's_strain_energy_eV": 4.8, "atoms_within_3.6_Å_of_the_guest_xyz": "O -1.46 -1.31 -0.70; O 0.04 -1.64 1.34; O 1.15 -1.56 -1.02; O -1.52 1.25 -1.03; O -1.33 1.20 1.75; O 2.15 1.20 0.67; O 1.17 2.42 -1.22; Hf -0.30 -3.02 -0.16; Hf -2.92 -0.31 -1.57; Si 2.17 1.21 2.32; O 1.95 -0.24 2.83; Si 2.63 2.21 -0.56; Si 1.18 -2.23 -2.50"}, "highest_top": {"distance_from_the_lowest_site_Å": 9.3, "film's_bonds_changed_since_then": {"broken": {"Hf–O": 3}, "made": {"Hf–O": 5}}, "neighbours_Å": "O 2.01, O 2.10, O 2.20, O 2.21, O 2.46, O 2.50, O 2.56", "guest's_Bader_charge_e": 2.08, "cell's_moment_μB": 2.0, "guest's_Hirshfeld_moment_μB": 1.47, "highest_filled_level": {"over_the_film's_valence_edge_eV": 1.06, "share_on_the_guest": 0.66}, "lowest_empty_level": {"over_the_film's_valence_edge_eV": 2.48, "share_on_the_guest": 0.44}, "film's_strain_energy_eV": 5.46, "atoms_within_3.6_Å_of_the_guest_xyz": "O 1.46 -1.11 0.81; O 0.61 -0.72 -1.88; O -1.58 1.50 0.31; O -1.76 -0.78 -1.09; O 0.07 1.82 -1.66; O -1.08 0.19 2.25; O 0.64 2.01 1.44; Si -0.94 1.76 1.81; Hf -0.90 0.31 -2.61; Hf 1.89 -2.29 -0.82; Si -3.11 1.70 -0.33; Si -0.42 -0.76 3.47; Si -3.36 -1.10 -0.69"}, "hops": [{"top_eV": 2.34, "neighbours_at_the_top_Å": "O 2.05, O 2.13, O 2.14, O 2.24, O 2.27, O 2.59", "next_site_eV": 0.58, "neighbours_there_Å": "O 2.05, O 2.08, O 2.27, O 2.38, O 2.45, O 2.61, O 2.79", "guest_moves_Å": 0.5, "film's_largest_move_Å": 1.5, "lesser_sites_passed": 6}, {"top_eV": 2.34, "neighbours_at_the_top_Å": "O 1.91, O 2.05, O 2.18, O 2.67", "next_site_eV": 0.51, "neighbours_there_Å": "O 2.11, O 2.15, O 2.23, O 2.24, O 2.30, O 2.46", "guest_moves_Å": 4.8, "film's_largest_move_Å": 1.0, "lesser_sites_passed": 3}, {"top_eV": 2.79, "neighbours_at_the_top_Å": "O 2.00, O 2.06, O 2.26, O 2.54, O 2.57, O 2.75", "next_site_eV": 1.23, "neighbours_there_Å": "O 2.06, O 2.14, O 2.14, O 2.19, O 2.31, O 2.38", "guest_moves_Å": 4.5, "film's_largest_move_Å": 1.3, "lesser_sites_passed": 8}, {"top_eV": 2.19, "neighbours_at_the_top_Å": "O 2.00, O 2.01, O 2.07, O 2.17, O 2.88", "next_site_eV": 1.63, "neighbours_there_Å": "O 1.99, O 2.03, O 2.08, O 2.10, O 2.25", "guest_moves_Å": 1.6, "film's_largest_move_Å": 0.7}, {"top_eV": 2.44, "neighbours_at_the_top_Å": "O 2.10, O 2.13, O 2.22, O 2.34, O 2.35, O 2.48, O 2.86", "next_site_eV": 1.73, "neighbours_there_Å": "O 2.15, O 2.19, O 2.20, O 2.33, O 2.42, O 2.46, O 2.59", "guest_moves_Å": 1.7, "film's_largest_move_Å": 0.7}, {"top_eV": 2.8, "neighbours_at_the_top_Å": "O 2.01, O 2.10, O 2.20, O 2.21, O 2.46, O 2.50, O 2.56", "next_site_eV": 0.58, "neighbours_there_Å": "O 2.05, O 2.08, O 2.27, O 2.38, O 2.45, O 2.61, O 2.79", "guest_moves_Å": 3.6, "film's_largest_move_Å": 0.6, "lesser_sites_passed": 4}], "film's_bonds_changed_at_the_end": {"broken": {"Hf–O": 2}, "made": {"Hf–O": 4}}, "lasting_change_in_the_film_eV": -0.17}}, "cell 3": {"search": "15 paths that a learned potential proposed, 212 pulls and 14 bands met 128 sites and 52 converged saddles, in 10,917 force calls, of which the last 4,864 gained little or nothing.", "barrier_eV": {"r²SCAN": 3.09, "r²SCAN+rVV10": 3.08, "PBEsol": 3.1, "HSE06": 3.22, "DD-PBE0": 3.32}, "r²SCAN": {"lowest_site": {"film's_bonds_changed": {"made": {"Hf–O": 1}}, "neighbours_Å": "O 2.10, O 2.13, O 2.18, O 2.19, O 2.20, O 2.63", "guest's_Bader_charge_e": 2.08, "cell's_moment_μB": 2.0, "guest's_Hirshfeld_moment_μB": 1.63, "highest_filled_level": {"over_the_film's_valence_edge_eV": 1.4, "share_on_the_guest": 0.72}, "lowest_empty_level": {"over_the_film's_valence_edge_eV": 2.91, "share_on_the_guest": 0.62}, "film's_strain_energy_eV": 4.59, "atoms_within_3.6_Å_of_the_guest_xyz": "O 0.54 -1.29 -1.57; O 0.76 1.93 0.49; O -1.85 -1.03 -0.54; O 0.16 -1.67 1.41; O -0.55 1.28 -1.70; O 2.44 0.14 0.96; Si 2.38 1.79 0.78; Hf -0.23 3.20 -0.88; Hf -1.12 -2.44 -1.98; O 1.92 0.65 -2.70; Si -3.35 -0.47 -0.16; O -3.20 0.92 0.64; Hf -0.03 0.41 -3.44; Si 1.30 -2.86 1.56"}, "highest_top": {"distance_from_the_lowest_site_Å": 6.6, "film's_bonds_changed_since_then": {"broken": {"Hf–O": 3}, "made": {"Hf–O": 1}}, "neighbours_Å": "O 2.04, O 2.17, O 2.24, O 2.29, O 2.44, O 2.73", "guest's_Bader_charge_e": 2.08, "cell's_moment_μB": 2.0, "guest's_Hirshfeld_moment_μB": 1.69, "highest_filled_level": {"over_the_film's_valence_edge_eV": 0.82, "share_on_the_guest": 0.74}, "lowest_empty_level": {"over_the_film's_valence_edge_eV": 2.43, "share_on_the_guest": 0.66}, "film's_strain_energy_eV": 5.76, "atoms_within_3.6_Å_of_the_guest_xyz": "O 1.29 -0.14 1.57; O -0.98 0.94 -1.69; O 1.86 0.99 -0.75; O -1.66 1.48 0.56; O -0.37 -2.15 1.09; O -2.58 -0.65 -0.59; Si -2.49 0.92 -0.79; Hf 3.13 0.34 0.67; O 0.15 -3.01 -1.16; Hf 1.54 -2.37 1.69; O 2.91 -1.73 0.40; Si -0.80 -3.42 0.09"}, "hops": [{"top_eV": 2.89, "neighbours_at_the_top_Å": "O 1.96, O 2.05, O 2.38, O 2.40, O 2.62", "next_site_eV": 0.62, "neighbours_there_Å": "O 2.09, O 2.15, O 2.18, O 2.26, O 2.35, O 2.36", "guest_moves_Å": 4.1, "film's_largest_move_Å": 1.0, "lesser_sites_passed": 6}, {"top_eV": 2.2, "top_is": "the highest point of a pull or a band, as no saddle converged", "neighbours_at_the_top_Å": "O 1.91, O 2.10, O 2.12, O 2.39, O 2.52", "next_site_eV": 0.52, "neighbours_there_Å": "O 2.14, O 2.15, O 2.21, O 2.29, O 2.37, O 2.40", "guest_moves_Å": 1.9, "film's_largest_move_Å": 0.9}, {"top_eV": 2.34, "neighbours_at_the_top_Å": "O 1.98, O 2.15, O 2.15, O 2.33, O 2.45, O 2.74", "next_site_eV": 1.98, "neighbours_there_Å": "O 1.99, O 2.14, O 2.14, O 2.28, O 2.30, O 2.79", "guest_moves_Å": 2.8, "film's_largest_move_Å": 1.0, "lesser_sites_passed": 3}, {"top_eV": 3.09, "neighbours_at_the_top_Å": "O 2.04, O 2.17, O 2.24, O 2.29, O 2.44, O 2.73", "next_site_eV": 1.2, "neighbours_there_Å": "O 2.05, O 2.11, O 2.19, O 2.26, O 2.32, O 2.45", "guest_moves_Å": 2.8, "film's_largest_move_Å": 0.9}, {"top_eV": 2.35, "neighbours_at_the_top_Å": "O 1.95, O 2.21, O 2.24, O 2.28, O 2.28", "next_site_eV": 1.88, "neighbours_there_Å": "O 2.07, O 2.12, O 2.14, O 2.27, O 2.39, O 2.42", "guest_moves_Å": 1.9, "film's_largest_move_Å": 1.1, "lesser_sites_passed": 1}, {"top_eV": 2.45, "neighbours_at_the_top_Å": "O 1.95, O 2.03, O 2.19, O 2.24, O 2.75", "next_site_eV": 1.45, "neighbours_there_Å": "O 2.03, O 2.11, O 2.17, O 2.25, O 2.28, O 2.28", "guest_moves_Å": 1.9, "film's_largest_move_Å": 0.6, "lesser_sites_passed": 1}], "film's_bonds_changed_at_the_end": {"broken": {"Hf–O": 2}}, "lasting_change_in_the_film_eV": 0.0}}}, "doubts": ["Some of these results are doubtful; see the notes after them."], "notes_on_the_results": {"doubts": ["At the highest top in cell 1, the state in r²SCAN, r²SCAN+rVV10, PBEsol, HSE06 and DD-PBE0 has a moment of about 2 μB, but the structure was found with 0.", "In cell 1 the single points put the barrier far from the search's own, so an electronic state probably differs."]}, "run_times": ["further relaxations at one charge, in r²SCAN at the searches' cutoff, in our DFT code, 3 runs (109 atoms): 138 to 171 s each on one H100.", "a stretch of the search for hops, in r²SCAN at the searches' cutoff, in our DFT code, 6 runs (109 atoms): 437 to 2,229 s each on one H100.", "searches for saddles and their ends with a learned potential, and not DFT, 6 runs (109 atoms): 341 to 694 s each on one shared H100.", "saddles from proposed paths, in r²SCAN at the searches' cutoff, in our DFT code, 3 runs (109 atoms): 246 to 682 s each on one H100.", "bands that could complete a lower chain, in r²SCAN at the searches' cutoff, in our DFT code, 3 runs (109 atoms): 68 to 140 s each on one H100.", "single points in r²SCAN, with the search for lower states, in our DFT code, 11 runs (108 to 109 atoms): 99 to 2,457 s each on 8 vCPUs (AMD EPYC 9755).", "single points in r²SCAN, then r²SCAN+rVV10, then PBEsol, with the search for lower states, in our DFT code, 8 runs (109 atoms): 246 to 1,002 s each on 8 vCPUs (AMD EPYC 9755).", "single points in HSE06, then DD-PBE0, with the search for lower states, in our DFT code, 8 runs (109 atoms): 35 to 62 s each on one H100.", "relaxations of the film with the guest taken out, in r²SCAN at the searches' cutoff, in our DFT code, 3 runs (108 atoms): 329 to 666 s each on 4 vCPUs (AMD EPYC 9755)."]}